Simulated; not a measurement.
{"formula": "RbYSnTe3", "space_group": "P2_1/m", "property": "Mössbauer parameters", "of": {"nucleus": "119Sn"}, "method": {"name": "r²SCAN+rVV10", "program": "dft", "known_error": "In our tests its isomer shifts missed 27 measured ones by 0.12 mm/s on average, and its splittings were typically a quarter off, and too large for tin(II)."}, "notes": ["The parameters are for atoms at rest. Velocities are for the γ ray of 23.87 keV. The splitting has the sign of eQVzz, for the excited level's tabulated quadrupole moment Q of −132 mb (Stone, IAEA, INDC(NDS)-0833, 2021).", "The isomer shift is against CaSnO₃ or SnO₂, from the density at the nucleus by a straight line that is fitted to the measured shifts of 27 sites. How well it ranks similar crystals hasn't been tested.", "Spin–orbit coupling is left out, which can move the gradients at and beside Sn and Te. In our tests it moved some heavy elements' by next to nothing, and Bi's in Bi₂Se₃ by over half.", "The remaining notes are on the crystal's structure and ground state.", "Without spin–orbit coupling, a narrow gap in r²SCAN+rVV10 of a compound of Sb, Te, Hg or Tl can be too wide as well as too narrow."], "structure": {"cell": {"a": 9.386, "b": 4.402, "c": 11.721, "beta": 109.17}, "sites": [["Rb", "2e", 0.2222, 0.25, 0.2708], ["Y", "2e", 0.6325, 0.25, 0.1568], ["Sn", "2e", 0.1287, 0.25, 0.5531], ["Te", "2e", 0.1188, 0.25, 0.7925], ["Te", "2e", 0.6065, 0.25, 0.8911], ["Te", "2e", 0.6519, 0.25, 0.4289]], "relaxed_in": "r²SCAN+rVV10", "starting_structure": "a calculated one from the Alexandria database"}, "values": {"sites": {"Sn": {"isomer_shift_mm_per_s": 2.83, "quadrupole_splitting_mm_per_s": 0.74, "Vzz_1e21_V_per_m2": -8.66, "asymmetry": 0.42, "Vzz_axis": "at 36° to its shortest bond (to Te)"}}}, "ground_state": {"method": "r²SCAN+rVV10", "program": "dft", "energy_above_hull_meV_per_atom": 24, "magnetic_order": "none"}, "notes_on_the_results": {"notes": ["By Löwdin's projections, Sn's valence shell holds 1.67 s and 2.23 p electrons, of which the p orbital along the axis of Vzz holds 0.80 electrons, and the two across it 0.71 each on average. These counts move charge from anions to cations, so they compare only between sites with like neighbours, and to about 0.03 electron. In our tests an imbalance of under 0.2 electron followed the gradient poorly. In a few test crystals an s electron was worth about +3.6 mm/s of shift, and a p electron −0.4."]}, "run_times": {"this_property": ["r²SCAN+rVV10 single point with electric field gradients (12 atoms, 84 k-points): 9 s on 16 vCPUs (AMD EPYC).", "r²SCAN+rVV10 single point (12 atoms, 84 k-points): 17 s on 16 vCPUs (Intel Xeon).", "Together these used 6.9 vCPU-minutes."]}}